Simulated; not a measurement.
{"formula": "C7H8OS2", "space_group": "Pca2_1", "property": "refractive index and optical absorption", "method": {"name": "r²SCAN+rVV10 by independent particles, moved to HSE06's gap, without excitons, local fields, phonons or spin–orbit coupling", "program": "dft", "known_error": "In our tests on three crystals of molecules or rare-gas atoms the refractive index was 6 to 9% too high, partly because their relaxed cells are denser than the measured ones."}, "notes": ["Local fields, which are strong in a molecule or a molecular ion, would lower the index most along its bonds, and can halve the birefringence, though they hardly changed a carbonate's.", "The onsets rest on HSE06's gap, which is too narrow in such crystals, and leave out excitons, which lower a real edge and so take back much of that error, or reverse it. In our two tests, that gap lay 0.3 and 0.4 eV above the measured edge of absorption.", "The remaining notes are on the crystal's structure and ground state.", "In a crystal of molecules, the gap in r²SCAN+rVV10 was typically 35 to 45% narrower than by G₀W₀ in our tests."], "values": {"refractive_index_at_long_wavelengths": 1.9, "electronic_permittivity": 3.61, "refractive_index_at_589_nm": 1.96, "refractive_index_at_589_nm_by_polarisation": {"along a": 1.89, "along b": 1.98, "along c": 2.02}, "birefringence_at_long_wavelengths": 0.111, "birefringence_at_589_nm": 0.138, "abbe_number": 18, "onset_of_direct_absorption_at_1_per_μm_eV": 3.63, "onset_above_band_gap_eV": 0.0, "onset_of_direct_absorption_at_10_per_μm_eV": 3.73, "direct_absorption_at_589_nm_per_μm": 0, "efficiency_of_an_ideal_solar_cell_0.5_μm_thick_by_direct_absorption_percent": 0.8}, "structure": {"cell": {"a": 10.803, "b": 6.407, "c": 10.273}, "sites": [["C", "4a", 0.0429, 0.2182, 0], ["C", "4a", 0.0633, 0.2375, 0.1465], ["C", "4a", 0.1062, 0.3824, 0.9209], ["C", "4a", 0.1864, 0.1426, 0.1839], ["C", "4a", 0.185, 0.363, 0.5264], ["C", "4a", 0.1983, 0.2327, 0.6283], ["C", "4a", 0.224, 0.4454, 0.9367], ["H", "4a", -0.0104, 0.1559, 0.1987], ["H", "4a", 0.0558, 0.7849, 0.4773], ["H", "4a", 0.0516, 0.452, 0.8438], ["H", "4a", 0.0611, 0.4022, 0.1746], ["H", "4a", 0.0902, 0.4097, 0.5062], ["H", "4a", 0.1138, 0.187, 0.6779], ["H", "4a", 0.1953, 0.1276, 0.2898], ["H", "4a", 0.2588, 0.5626, 0.8693], ["O", "4a", 0.0949, 0.7551, 0.2161], ["S", "4a", 0.1012, 0.9568, 0.9513], ["S", "4a", 0.1845, 0.867, 0.1308]], "relaxed_in": "r²SCAN+rVV10", "starting_structure": "a measured one from the Crystallography Open Database"}, "ground_state": {"method": "r²SCAN+rVV10", "program": "dft", "energy_above_hull_meV_per_atom": 221, "magnetic_order": "none"}, "notes_on_the_results": {"notes": ["Every transition is moved up by 0.81 eV, which makes the least direct gap 3.63 eV, as in HSE06. That is also its band gap.", "The transition across r²SCAN+rVV10's least direct gap, at Γ, is weak: its Kane energy 2|p|²/m is 0.55 eV, as a mean over polarisations (0.00 along a, 0.00 along b and 1.6 along c). The first transition at that point whose mean Kane energy is 1 eV or more lies 1.98 eV higher. But absorption is strong just above that gap, so the transition across the least direct gap doesn't describe the edge.", "Some polarisation reaches 1 per μm at 3.63 eV, and at 3.82 eV all of them do, a spread of 0.19 eV. By axis, it is first reached at 3.82 eV along a, 3.68 eV along b and 3.63 eV along c.", "Up to 11 eV, the mean ε₂, smoothed by 0.1 eV, has 5 peaks, of which the lowest in energy and the most prominent are 2.3 at 4.0 eV, 2.5 at 5.8 eV, 4.9 at 6.4 eV and 3.7 at 9.7 eV.", "The remaining notes are on the crystal's structure and ground state.", "Its volume ends 6% smaller than in the measured structure from which it began. The calculation leaves out thermal and zero-point expansion."]}, "run_times": {"this_property": ["HSE06 single point (72 atoms, 16 k-points): 45 s on 32 vCPUs (Intel Xeon).", "r²SCAN+rVV10 single point with independent-particle optics (72 atoms, 24 k-points, 12-point k-mesh for the optics, 281 bands, k·p interpolation between the k-points): 38 s on 16 vCPUs (AMD EPYC).", "r²SCAN+rVV10 single point with independent-particle optics (72 atoms, 24 k-points, 1 k-point for the optics, 101 empty bands): 60 s on 16 vCPUs (Intel Xeon).", "Together these used 50 vCPU-minutes."]}}